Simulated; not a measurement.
{"formula": "CaSnO3", "space_group": "Imma", "property": "electric field gradients and quadrupole couplings", "method": {"name": "r²SCAN", "program": "dft", "known_error": "In our tests on 74 crystals, 83 quadrupole couplings of various elements lay typically 10% from the measured ones, and within 25% four times in five, though small ones can be far off."}, "notes": ["The gradients are for atoms at rest. Vzz is the tensor's principal value of largest size. A coupling is the size of eQVzz/h, for the isotope's tabulated quadrupole moment Q (Stone, IAEA, INDC(NDS)-0833, 2021). A site's number counts its element's sites in the structure's order.", "Spin–orbit coupling is left out, which can move the gradients at and beside Sn. In our tests it moved some heavy elements' by next to nothing, and Bi's in Bi₂Se₃ by over half.", "The remaining notes are on the crystal's structure and ground state.", "The gap in r²SCAN is typically 20 to 30% too narrow, by our tests."], "structure": {"cell": {"a": 5.64, "b": 7.916, "c": 5.608}, "sites": [["Ca", "4e", 0, 0.25, 0.4782], ["Sn", "4a", 0, 0, 0], ["O", "4e", 0, 0.25, 0.8907], ["O", "8g", 0.25, 0.0618, 0.25]], "relaxed_in": "r²SCAN", "starting_structure": "a calculated one from the Open Quantum Materials Database"}, "values": {"sites": {"Ca": {"Vzz_1e21_V_per_m2": -2.9, "asymmetry": 0.5, "isotope": "43Ca", "quadrupole_coupling_size_MHz": 2.86, "highest_NQR_line_MHz": 0.598}, "Sn": {"Vzz_1e21_V_per_m2": -1.7, "asymmetry": 0.28}, "O1": {"Vzz_1e21_V_per_m2": 8.88, "asymmetry": 0.09, "Vzz_axis": "along b", "isotope": "17O", "quadrupole_coupling_size_MHz": 5.5, "highest_NQR_line_MHz": 1.65}, "O2": {"Vzz_1e21_V_per_m2": 8.54, "asymmetry": 0.0, "Vzz_axis": "at 14° to its shortest bond (to Sn)", "isotope": "17O", "quadrupole_coupling_size_MHz": 5.28, "highest_NQR_line_MHz": 1.58}}}, "ground_state": {"method": "r²SCAN", "program": "dft", "energy_above_hull_meV_per_atom": 30, "magnetic_order": "none"}, "notes_on_the_results": {"notes": ["By Löwdin's projections, O1's p orbital along the axis of Vzz holds 1.55 electrons, and the two across it 1.78 each on average; O2's p orbital along the axis of Vzz holds 1.55 electrons, and the two across it 1.78 each on average. These counts move charge from anions to cations, so they compare only between sites with like neighbours, and to about 0.03 electron. In our tests such counts followed large changes of a gradient, but not always those of about 10%.", "The remaining notes are on the crystal's structure and ground state.", "The crystal lies 30 meV per atom above another structure of this formula, a measured one (COD 9015404) in space group Pnma."]}, "run_times": {"this_property": ["r²SCAN single point with electric field gradients (10 atoms, 300 k-points): 8 s on 4 vCPUs (AMD EPYC).", "r²SCAN single point (10 atoms, 300 k-points): 11 s on 4 vCPUs (AMD EPYC).", "Together these used 76 vCPU-seconds."]}}